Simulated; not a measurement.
{"formula": "CaAl", "space_group": "I4/mmm", "property": "orbital make-up of the electronic states", "method": {"name": "r²SCAN, with Löwdin's projections of the states", "program": "our DFT code", "known_error": "In our tests on 61 crystals, our DFT code and VASP agreed within 0.05 eV on a centre and 1 point on a share nine times in ten, but another choice of orbitals often changes a share by 10 to 60% of itself, and typically moves a centre by 0.1 eV, or by 0.3 for an early metal's d and 0.7 for a metal's p."}, "notes": ["Our DFT code projects the states on free atoms' orbitals, made orthogonal by Löwdin's method, and our own script averages over energy, so counts and shares are approximate.", "A shell's centre is the mean energy of the middle 80% of its filled states, over all its element's atoms, and its marks are the means around their 10% and 90% points. Its count includes its share of the bonds, so a formally empty shell has one too.", "Energies are from the Fermi level, and states are counted down to −17 eV. A shell may have gaps between its marks, so its centre is a mean and needn't be a level. Weight in a distant band can pull a mark far out, and the centre too.", "Densities of states are of both spins, and are converged to about 5%, except beside narrow peaks and in dips. Those at the Fermi level are averaged over about 0.1 eV, so beside a steep edge they take in its tail.", "The rest of the states lies in shells that aren't named, such as most elements' outer s, or in no orbital, as between the atoms. Most metals' empty p shells aren't projected on, so their neighbours' counts and shares take in part of that weight.", "The empty d shell of Ca is projected on for the shares, and not for the counts.", "The d shell of Ca is wide enough to take in part of the neighbours' states, so its weight at the Fermi level can be too high."], "structure": {"cell": {"a": 6.971, "c": 8.487}, "sites": [["Ca", "4d", 0, 0.5, 0.25], ["Ca", "4e", 0, 0, 0.1947], ["Al", "8h", 0.3028, 0.3028, 0]], "relaxed_in": "r²SCAN", "starting_structure": "a calculated one from the Alexandria database"}, "values": {"filled_shells": {"Al 3p": {"electrons_per_atom": 2.9, "centre_eV": -1.69, "lower_mark_eV": -4.6, "upper_mark_eV": -0.4}}, "states_at_the_fermi_level_per_eV_per_atom": 0.52, "mean_states_per_eV_per_atom_in_ranges_from_the_fermi_level": {"−1.5 to 0 eV": 0.65, "−0.3 to 0 eV": 0.46, "0 to 0.3 eV": 0.49, "0 to 1.5 eV": 0.48}, "shares_at_the_fermi_level_percent": {"Al 3p": 55, "Ca 3d": 38, "the rest": 8}, "states_at_the_fermi_level_per_eV_per_atom_of_its_element": {"Ca 3d": 0.39, "Al 3p": 0.57}}, "ground_state": {"method": "r²SCAN", "program": "our DFT code", "energy_above_hull_meV_per_atom": 21, "magnetic_order": "none"}, "notes_on_the_results": {"notes": ["Within 1.5 eV of the Fermi level the density of states, per eV and atom and averaged over about 0.1 eV, is highest (1.06) at −0.85 eV. It stays above half of that from −1.38 to −0.48 eV. Within 1.5 eV of the Fermi level it is lowest (0.32) at +0.45 eV.", "The remaining notes are on the crystal's structure and ground state.", "Another structure of this formula, one built by analogy with a form of EuAl, in space group Pmmn, lies 21 meV per atom below the crystal."]}, "run_times": {"this_property": ["Our DFT code, r²SCAN single point with density of states, 2 runs (8 atoms, 7×7×7 k-mesh, 13×13×13 k-mesh for the density of states): 8 to 10 s each on 16 vCPUs (AMD EPYC).", "Of these, the runs added for the analysis of the shells (methods run: r²SCAN) used 2.7 vCPU-minutes.", "Of these, the runs added for the analysis of the Fermi level (methods run: r²SCAN) used 2.1 vCPU-minutes.", "A calculation may also rest on runs that weren't added for it."]}}